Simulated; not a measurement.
{"formula": "Zr2TaMn", "space_group": "P4mm", "property": "electric field gradients and quadrupole couplings", "method": {"name": "r²SCAN", "program": "dft", "known_error": "In our tests on 74 crystals, 83 quadrupole couplings of various elements lay typically 10% from the measured ones, and within 25% four times in five, though small ones can be far off."}, "notes": ["The gradients are for atoms at rest. Vzz is the tensor's principal value of largest size. A coupling is the size of eQVzz/h, for the isotope's tabulated quadrupole moment Q (Stone, IAEA, INDC(NDS)-0833, 2021). A site's number counts its element's sites in the structure's order.", "Spin–orbit coupling is left out, which can move the gradients at and beside Ta. In our tests it moved some heavy elements' by next to nothing, and Bi's in Bi₂Se₃ by over half."], "caution": "Some of these results are doubtful; see the notes after them.", "values": {"sites": {"Zr1": {"Vzz_1e21_V_per_m2": -0.57, "asymmetry": 0.0, "isotope": "91Zr", "quadrupole_coupling_size_MHz": 2.44, "highest_NQR_line_MHz": 0.731}, "Zr2": {"Vzz_1e21_V_per_m2": -2.88, "asymmetry": 0.0, "isotope": "91Zr", "quadrupole_coupling_size_MHz": 12.2, "highest_NQR_line_MHz": 3.67}, "Ta": {"Vzz_1e21_V_per_m2": 11.6, "asymmetry": 0.0, "isotope": "181Ta", "quadrupole_coupling_size_MHz": 889, "highest_NQR_line_MHz": 190}, "Mn": {"Vzz_1e21_V_per_m2": 0.01}}}, "structure": {"cell": {"a": 3.138, "c": 7.454}, "sites": [["Zr", "1a", 0, 0, 0], ["Zr", "1b", 0.5, 0.5, 0.3089], ["Ta", "1a", 0, 0, 0.5896], ["Mn", "1b", 0.5, 0.5, 0.7733]], "relaxed_in": "r²SCAN", "starting_structure": "a calculated one from the Alexandria database"}, "ground_state": {"method": "r²SCAN", "program": "dft", "energy_above_hull_meV_per_atom": 146, "magnetic_order": "none"}, "notes_on_the_results": {"notes": ["By Löwdin's projections, Mn's d orbitals hold 5.99 electrons, and dxy + dx²−y² − (dxz + dyz)/2 − dz² is −0.06, with z along the axis of Vzz. These counts move charge from anions to cations, so they compare only between sites with like neighbours, and to about 0.03 electron. A positive imbalance makes Vzz more positive, but uneven p orbitals, which aren't counted, often outweigh it.", "At Zr1, Zr2 and Ta, a coarser mesh of k-points may change the gradient by up to a quarter, or by 0.04 × 10²¹ V/m² where it is small.", "At Mn the asymmetry comes out as 0.00, with Vzz along c, and 55Mn's coupling and highest NQR line as 0.101 and 0.03 MHz. Only Vzz is given as a value, and it shows only that the gradient is near zero, since in a metal so small a one may be mostly the k-mesh's noise."]}, "run_times": {"this_property": ["r²SCAN single point with electric field gradients (4 atoms, 13,520 k-points): 21 s on 16 vCPUs (Intel Xeon).", "r²SCAN single point with electric field gradients (4 atoms, 5,408 k-points): 46 s on 4 vCPUs (Intel Xeon).", "r²SCAN single point (4 atoms, 2,700 k-points): 50 s on 4 vCPUs (Intel Xeon).", "Together these used 12 vCPU-minutes."]}}